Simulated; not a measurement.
{"formula": "C8H10MnN12", "space_group": "P-1", "property": "band gap", "method": {"name": "HSE06, without phonons or spin–orbit coupling", "program": "dft", "known_error": "We have no test on such magnets, and in our tests on 44 magnetic insulators of 3d metals HSE06 missed the measured gap by 0.7 eV on average."}, "notes": ["The least direct gap is taken within one spin.", "Coordinates of k are in the reciprocal axes of the conventional cell.", "The remaining notes are on the crystal's structure and ground state.", "r²SCAN makes azides too stable beside N₂. So an azide can seem stable though the real one would release energy by giving off N₂.", "r²SCAN+rVV10 can choose the wrong magnetic order, or give one to a crystal that really has none."], "caution": "The crystal's structure or ground state is in some doubt; see the notes after the results.", "values": {"band_gap_eV": 2.48, "gap_type": "between opposite spins", "valence_top_at": "zone-boundary point k = (0, 0.5, −0.5)", "conduction_bottom_at": "zone-boundary point k = (0.5, 0, −0.5)", "least_direct_gap_eV": 3.03, "least_direct_gap_at": "zone-boundary point k = (0.5, 0, 0)"}, "structure": {"cell": {"a": 3.43, "b": 7.633, "c": 12.36, "alpha": 102.11, "beta": 97.06, "gamma": 97.99}, "sites": [["Mn", "1a", 0, 0, 0], ["C", "2i", 0.0245, 0.2989, 0.2138], ["C", "2i", 0.0487, 0.3871, 0.3281], ["C", "2i", 0.1853, 0.0431, 0.265], ["C", "2i", 0.2115, 0.1305, 0.376], ["N", "2i", 0.02, 0.4411, 0.6434], ["N", "2i", 0.0908, 0.1308, 0.1838], ["N", "2i", 0.1444, 0.3001, 0.4088], ["N", "2i", 0.4597, 0.8297, 0.0286], ["N", "2i", 0.4654, 0.3858, 0.8628], ["N", "2i", 0.4952, 0.7194, 0.0837], ["H", "2i", 0.0549, 0.6317, 0.8515], ["H", "2i", 0.07, 0.3938, 0.5632], ["H", "2i", 0.1601, 0.3931, 0.7053], ["H", "2i", 0.2396, 0.9051, 0.2404], ["H", "2i", 0.2883, 0.061, 0.4419]], "relaxed_in": "r²SCAN+rVV10", "starting_structure": "a measured one from the Crystallography Open Database"}, "ground_state": {"method": "r²SCAN+rVV10", "program": "dft", "energy_above_hull_meV_per_atom": 242, "band_gap_eV": 1.29, "magnetic_order": "ferromagnetic", "kind_of_order_is_decided_in_this_method": false}, "notes_on_the_results": {"notes": ["The valence top is in the majority spin, and the conduction bottom in the other.", "The remaining notes are on the crystal's structure and ground state.", "The magnetic order is undecided, since the lowest states are too close to rank with confidence."]}, "run_times": {"this_property": ["HSE06 single point with band energies (31 atoms, 30 k-points, bands at 8 k-points, spin-polarised): 68 s on 16 vCPUs (AMD EPYC)."]}}